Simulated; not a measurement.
{"formula": "Hf2RuPdBi2", "space_group": "I-42d", "property": "point defect", "of": {"defect": "Hf vacancy"}, "method": {"name": "HSE06 supercell at one k-point, with the atoms held where r²SCAN left them after a search in PBEsol, and corrected for its size", "program": "VASP 6.6.1, with our DFT code for the band gap and the permittivities, our DFT code for the step to the valence-band top, and pydefect 0.10.1 for the correction", "known_error": "This sort of defect wasn't checked systematically, but donors' levels deeper than 0.1 eV were 0.3 eV from measured ones on average, and anion vacancies' 0.5 eV. Any check of this hybrid's levels against measurement, here or in the notes, used r²SCAN's step from the supercell's highest filled level to the valence-band top. None was repeated with the hybrid's own step, which is used here. That step is calculated in our DFT code, and is taken to be the same in VASP."}, "notes": ["Charges from +2 to −4 were calculated, in a supercell of 60 atoms whose images lie 12.0 Å apart. There, at one mean-value k-point, away from Γ, VASP relaxed 17 defect structures with PBEsol, and then, with r²SCAN, the best at each charge that the defect held. A relaxation stops, often at its first step in the second functional, once it is predicted to gain under 4 meV more in the first or 8 meV in the second, and that gain is counted. One that runs out of steps may have up to 50 meV left. The size correction (after Kumagai and Oba) uses a static permittivity of 25 to 26 by axis, from our DFT code's perturbation theory with r²SCAN. That functional gives this crystal a direct gap of only 0.34 eV, so the permittivity is a rough one, from a coarse k-mesh that avoids the points of high symmetry.", "Each charge's spin was chosen at a k-point that splits degenerate levels, and in PBEsol unless another came close there, so a higher one may be the true one.", "The remaining notes are on the crystal's structure and ground state.", "Without spin–orbit coupling, the gap in r²SCAN of a compound of Pb, Bi or Po can be far wider than the real one, as it is in PbTe and Bi₂Te₃."], "caution": "Some of these results are doubtful; see the notes after them.", "values": {"host_band_gap_eV": 0.55, "stable_charges": [0, -1, -2, -3, -4], "further_charges_may_be_stable": true, "transition_levels": [{"charges": "0/-1", "above_valence_band_eV": null, "below_conduction_band_eV": null}, {"charges": "-1/-2", "above_valence_band_eV": 0.07, "below_conduction_band_eV": 0.48}, {"charges": "-2/-3", "above_valence_band_eV": 0.38, "below_conduction_band_eV": 0.17}, {"charges": "-3/-4", "above_valence_band_eV": 0.42, "below_conduction_band_eV": 0.13}]}, "structure": {"cell": {"a": 6.424, "c": 12.797}, "sites": [["Hf", "8d", 0.2403, 0.25, 0.125], ["Ru", "4a", 0, 0, 0], ["Pd", "4b", 0, 0, 0.5], ["Bi", "8d", 0.7517, 0.25, 0.125]], "relaxed_in": "r²SCAN", "starting_structure": "a calculated one from the Open Quantum Materials Database"}, "ground_state": {"method": "r²SCAN", "program": "our DFT code", "energy_above_hull_meV_per_atom": 31, "magnetic_order": "none"}, "notes_on_the_results": {"notes": ["VASP then ran HSE06 on six of the defect's structures and on the perfect cell, with the atoms held. Those are the states that were stable in r²SCAN or might become so, and the hybrid hasn't tested any other charge. The valence-band top is the perfect cell's highest level, moved by HSE06's own step from its k-point to the true top, and the gap of 0.6 eV is HSE06's by our DFT code. These values leave out spin–orbit coupling, which widens the ground state's gap by 0.03 eV. The step from the perfect cell's highest filled level to the valence-band top is 0.50 eV, by two HSE06 runs in our DFT code on r²SCAN's structures: the perfect supercell at its one k-point, and the crystal's own cell on a k-mesh. Having only one k-point shifts that level, usually downwards through the exact exchange, and counting the step from it cancels that error.", "As the Fermi level rises through the gap, the defect's charge goes from 0 to −1, then −2, then −3, then −4. (0/−1) isn't settled: at a charge of 0, a further hole may well be held like the one before it, but this method can't show by how much. (−1/−2) lies 0.07 eV above the valence-band top and 0.48 eV below the conduction-band bottom. (−2/−3) lies 0.38 eV above the valence-band top and 0.17 eV below the conduction-band bottom. (−3/−4) lies 0.42 eV above the valence-band top and 0.13 eV below the conduction-band bottom. It isn't known whether the defect can turn positive.", "Counting from the valence-band top, the study from r²SCAN's energies, in the same gap, has (0/−1) at 0.09 eV; (−1/−2) at 0.22 eV; (−2/−3) at 0.34 eV; (−3/−4) at 0.50 eV. Not all of that study's levels are settled.", "At a charge of −1, with one unpaired electron and 50% of the atoms' spin on one Ru, its 2 nearest Ru (at first 2.74 Å away) move about 0.05 Å outwards, its 2 nearest Pd (at first 2.81 Å away) move about 0.1 Å outwards, and its 6 nearest Bi (at first 3.14 to 3.29 Å away) move about 0.05 Å inwards. At a charge of −2, with two unpaired electrons and 62% of the atoms' spin on two Ru, its 2 nearest Ru (at first 2.74 Å away) move about 0.1 Å outwards, its 2 nearest Pd (at first 2.81 Å away) move about 0.1 Å outwards, and its 6 nearest Bi (at first 3.14 to 3.29 Å away) move about 0.1 Å inwards. At a charge of −3, with one unpaired electron and 62% of the atoms' spin on two Ru, its 2 nearest Ru (at first 2.74 Å away) move about 0.2 Å outwards, its 2 nearest Pd (at first 2.81 Å away) move about 0.15 Å outwards, and its 6 nearest Bi (at first 3.14 to 3.29 Å away) move about 0.1 Å inwards. At a charge of −4, its 2 nearest Ru (at first 2.74 Å away) move about 0.25 Å outwards, its 2 nearest Pd (at first 2.81 Å away) move about 0.15 Å outwards, and its 6 nearest Bi (at first 3.14 to 3.29 Å away) move about 0.15 Å inwards.", "This method has missed carriers that trap themselves on low-spin Co in its oxides, so it may miss one on Pd and Ru here, and a level near a band edge may in truth be deeper. That near the conduction-band bottom, and at so high a charge, (−2/−3) and (−3/−4) may not lie in the gap at all, given the error of the correction for the cell's size.", "These further numbers aren't settled. By HSE06's own states, at +1, 0, −1, −2, −3 and −4, (0/−1) lies 0.01 eV inside the valence band.", "In r²SCAN another spin lay about as low at a charge of −2. The hybrid wasn't run with that spin, so such a charge may be more stable than it seems here.", "The charge −3 is stable by only 0.02 eV, which is within this method's error, so it may not be stable at all."]}, "run_times": {"this_property": ["Our DFT code, r²SCAN single point (12 atoms, 32 k-points): 10 s on 4 vCPUs (AMD EPYC).", "Our DFT code, HSE06 single point with band energies (12 atoms, 75 k-points, bands at 2 k-points): 2.3 min on 16 vCPUs (AMD EPYC).", "Our DFT code, r²SCAN single point with band energies (12 atoms, 75 k-points, bands at 4 k-points): 17 s on 4 vCPUs (AMD EPYC).", "Our DFT code, r²SCAN DFPT permittivity and Born charges with their ground state (12 atoms, 32 k-points): 19 min on 4 vCPUs (AMD EPYC).", "Our DFT code, r²SCAN DFPT Γ-point phonons with their ground state (12 atoms, 32 k-points): 15 min on 16 vCPUs (AMD EPYC).", "pydefect, finite-size charge corrections, 27 runs: 2 to 8 s each on 4 vCPUs, summing to 92 s.", "Our DFT code, HSE06 single point of the perfect supercell for the step to the valence-band top (60 atoms, 1 k-point): 27 s on 16 vCPUs (Intel Xeon).", "Our DFT code, HSE06 single point with band edges for the step to the valence-band top (12 atoms, 100 k-points): 36 s on 16 vCPUs (Intel Xeon).", "Its runs, timed or not, include those on the perfect crystal, and the semilocal search for the defect's structures."]}}